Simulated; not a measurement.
{"material": "amorphous Si₆₈Al₂₁B₁₁ oxide", "family": "silicate glasses and oxynitrides", "design": {"base": "Si", "second": "Al", "second_percent": 21, "third": "B", "third_percent": 11, "fourth": null, "fourth_percent": 0, "nitrogen": 0}, "nominal_atomic_percent": {"Al": 7.39, "B": 3.87, "O": 64.79, "Si": 23.94}, "method": "One cell of this glass, which learned potentials quenched from the melt and DFT then relaxed. One cell's values scatter about the glass's. Springs kept the hot anions from pairing. So fast a quench leaves more disorder than a real glass has, and the composition may really crystallise or unmix. VASP then calculated the cells in r²SCAN+rVV10 at one k-point, without spin. A learned potential proposes how the ions follow a strain or a field, and directions in which it slides are pinned. That can leave one cell's modulus a fifth too high. The moduli are Voigt's averages, an upper bound. Neighbours are counted within 1.32 times the cation's usual distance to its three nearest anions, and their means are over the cations. The mean bond length averages each kind of bond's median. The formation energy is from the elements' crystals and molecules, with no correction. The electrons' responses are plain r²SCAN's. The spectrum is of independent electrons on a finer mesh, with the empty bands raised by HSE06's shift. Tauc's line is fitted where α is 30,000 to 200,000 per cm, and no gap is given where it ends well below the cells' lowest transitions. The index is at 633 nm, from ε∞ in a finite field, with that spectrum's dispersion.", "check_against_measurements": {"summary": "Against measurements on dense films and bulk glasses of oxides and oxynitrides, this method's mean error, and its root-mean-square error in a change, were: density 1% low and 5% (45 cases); Young's modulus 18% low and 21% (29 cases); index 1% high and 3% (34 cases); dielectric constant κ 3% low and 37% (76 cases); Tauc gap 13% low and 23% (31 cases, and 1 with no value). Over amorphous materials of all sorts, they were 1% high and 2% for 50 bond lengths, and 1% high and 13% for 53 coordination numbers. No formation energy or thermal conductivity was compared.", "properties": {"density": {"bar": "met", "least_change_taken_as_resolved": "12%"}, "Young's modulus": {"bar": "missed, with an error in a change of 21% (23% among films), against a bar of 11% and 64% for predicting no change", "least_change_taken_as_resolved": "26%"}, "refractive index": {"bar": "missed, with an error in a change of 4.1% among films, against a bar of 3.5% and 19% for predicting no change", "least_change_taken_as_resolved": "7%"}, "dielectric constant κ": {"bar": "missed, with an error in a change of 37% (45% among films), against a bar of 15% and 90% for predicting no change", "least_change_taken_as_resolved": "45%"}, "Tauc gap": {"bar": "missed, with an error in a change of 23%, against a bar of 9% and 39% for predicting no change", "least_change_taken_as_resolved": "26%"}, "mean bond length": {"bar": "missed, with an error in a change of 2.7% among films, against a bar of 2% and 22% for predicting no change", "least_change_taken_as_resolved": "4%"}, "mean coordination number": {"bar": "missed, with an error in a change of 13% (15% among films), against a bar of 10% and 69% for predicting no change", "least_change_taken_as_resolved": "17%"}}}, "atoms_in_the_cell": {"Al": 7, "B": 3, "O": 63, "Si": 24}, "density_g_per_cm3": 2.299, "youngs_modulus_gpa": 71.344, "mean_coordination": 3.912, "mean_bond_length_angstrom": 1.632, "formation_energy_ev_per_atom": -2.939, "static_dielectric_constant": 4.297, "refractive_index": 1.493, "tauc_gap_ev": 7.009, "bulk_modulus_gpa": 41.147, "shear_modulus_gpa": 29.456, "electronic_dielectric_constant": 2.205, "hse06_gap_between_levels_at_gamma_ev": 5.692, "failures": [], "structure_from_the_learned_potential": {"cubic_cell_side_angstrom": 11.132, "positions_angstrom": {"Al": [[0.335, 5.808, 10.776], [0.854, 11.068, 8.401], [10.489, 4.58, 2.229], [8.749, 0.113, 0.325], [4.22, 7.551, 8.069], [2.504, 6.84, 6.003], [1.857, 3.168, 0.722]], "B": [[1.012, 6.992, 2.216], [2.712, 1.719, 5.056], [7.052, 9.934, 9.745]], "O": [[2.482, 0.173, 7.515], [2.571, 8.063, 4.787], [1.198, 9.461, 9.03], [7.745, 10.677, 6.917], [0.079, 0.613, 2.629], [2.417, 7.452, 7.718], [10.41, 4.967, 3.876], [2.05, 9.983, 2.954], [1.689, 0.904, 4.677], [1.363, 7.0, 10.108], [7.936, 3.21, 10.085], [0.018, 10.0, 4.512], [4.335, 8.973, 3.005], [0.098, 7.731, 2.896], [6.609, 1.044, 4.926], [9.696, 5.573, 6.405], [8.44, 3.694, 5.121], [8.724, 7.952, 7.088], [5.976, 10.322, 10.472], [8.961, 9.731, 1.095], [6.098, 9.697, 4.956], [1.505, 3.864, 7.892], [11.029, 7.268, 8.009], [5.664, 4.362, 9.472], [6.802, 8.976, 2.448], [4.165, 9.282, 8.291], [8.568, 7.198, 1.579], [7.294, 0.855, 0.825], [5.769, 1.708, 9.924], [1.595, 1.457, 0.55], [4.243, 6.525, 6.43], [1.658, 5.394, 5.749], [10.758, 7.708, 5.456], [10.076, 1.174, 0.319], [7.12, 8.753, 9.138], [0.295, 3.13, 1.761], [9.775, 6.113, 10.59], [5.768, 7.275, 4.299], [5.186, 0.111, 6.925], [6.114, 7.881, 6.975], [10.175, 3.691, 8.82], [5.342, 2.727, 3.15], [7.684, 3.798, 7.584], [2.315, 7.381, 2.24], [7.373, 6.252, 8.599], [8.78, 1.625, 8.102], [0.728, 1.592, 9.019], [0.579, 5.84, 1.491], [7.052, 5.932, 11.085], [8.227, 10.758, 9.608], [4.954, 6.823, 9.43], [9.024, 8.764, 3.639], [3.383, 3.444, 1.433], [6.787, 5.595, 5.93], [11.026, 3.396, 5.86], [4.71, 1.098, 1.099], [5.935, 3.408, 0.758], [2.498, 2.918, 5.64], [8.987, 4.648, 1.416], [1.039, 4.044, 10.445], [4.008, 1.341, 4.836], [5.8, 3.291, 5.69], [10.341, 10.696, 7.811]], "Si": [[2.799, 8.583, 3.276], [3.881, 10.625, 7.577], [5.737, 6.766, 5.807], [6.333, 3.183, 10.345], [0.168, 1.482, 1.28], [8.583, 5.942, 0.55], [5.423, 2.127, 4.629], [0.575, 3.175, 9.023], [5.903, 0.673, 0.075], [4.783, 2.673, 1.631], [5.779, 8.775, 3.654], [8.856, 0.048, 8.024], [10.543, 8.557, 4.116], [1.386, 3.907, 6.272], [8.372, 8.677, 2.137], [6.473, 10.921, 5.926], [1.185, 7.887, 8.787], [8.677, 3.121, 8.655], [6.215, 5.873, 9.7], [10.061, 7.094, 6.758], [9.901, 4.415, 5.27], [1.004, 10.966, 3.688], [7.183, 4.04, 6.084], [7.42, 7.71, 7.962]]}}, "structure_relaxed_by_dft": {"cubic_cell_side_angstrom": 11.119, "positions_angstrom": {"Al": [[0.334, 5.792, 10.761], [0.863, 11.061, 8.391], [10.475, 4.579, 2.235], [8.747, 0.119, 0.318], [4.221, 7.541, 8.041], [2.482, 6.846, 5.992], [1.857, 3.175, 0.725]], "B": [[1.012, 6.989, 2.213], [2.711, 1.715, 5.044], [7.049, 9.92, 9.734]], "O": [[2.474, 0.174, 7.491], [2.553, 8.076, 4.784], [1.206, 9.464, 9.043], [7.743, 10.665, 6.919], [0.062, 0.614, 2.616], [2.41, 7.453, 7.707], [10.401, 4.963, 3.882], [2.028, 9.979, 2.934], [1.678, 0.911, 4.666], [1.361, 6.987, 10.099], [7.935, 3.207, 10.083], [0.014, 9.985, 4.511], [4.328, 8.991, 3.019], [0.092, 7.723, 2.889], [6.617, 1.033, 4.903], [9.7, 5.547, 6.424], [8.434, 3.681, 5.122], [8.692, 7.921, 7.049], [5.974, 10.301, 10.467], [8.965, 9.727, 1.09], [6.112, 9.67, 4.96], [1.515, 3.867, 7.884], [11.005, 7.286, 8.011], [5.649, 4.347, 9.46], [6.793, 8.976, 2.432], [4.17, 9.272, 8.255], [8.558, 7.196, 1.569], [7.29, 0.848, 0.833], [5.765, 1.696, 9.917], [1.598, 1.466, 0.548], [4.219, 6.513, 6.402], [1.642, 5.394, 5.74], [10.746, 7.681, 5.446], [10.064, 1.192, 0.301], [7.127, 8.745, 9.116], [0.295, 3.135, 1.757], [9.758, 6.088, 10.577], [5.768, 7.265, 4.281], [5.186, 0.114, 6.904], [6.079, 7.853, 6.975], [10.172, 3.7, 8.806], [5.345, 2.736, 3.154], [7.676, 3.799, 7.585], [2.315, 7.379, 2.239], [7.355, 6.237, 8.594], [8.783, 1.627, 8.097], [0.734, 1.592, 9.014], [0.576, 5.834, 1.491], [7.034, 5.92, 11.076], [8.223, 10.751, 9.603], [4.929, 6.809, 9.415], [9.006, 8.751, 3.637], [3.378, 3.449, 1.445], [6.772, 5.58, 5.916], [11.022, 3.373, 5.856], [4.703, 1.098, 1.109], [5.93, 3.402, 0.758], [2.512, 2.92, 5.631], [8.967, 4.641, 1.432], [1.042, 4.043, 10.435], [4.006, 1.328, 4.82], [5.794, 3.265, 5.703], [10.343, 10.685, 7.802]], "Si": [[2.793, 8.591, 3.271], [3.879, 10.622, 7.56], [5.717, 6.746, 5.786], [6.329, 3.174, 10.332], [0.165, 1.487, 1.273], [8.564, 5.93, 0.553], [5.422, 2.113, 4.625], [0.582, 3.176, 9.013], [5.896, 0.664, 0.088], [4.779, 2.675, 1.639], [5.78, 8.769, 3.646], [8.857, 0.05, 8.022], [10.526, 8.541, 4.115], [1.396, 3.902, 6.263], [8.363, 8.675, 2.129], [6.482, 10.905, 5.917], [1.186, 7.889, 8.785], [8.675, 3.123, 8.649], [6.192, 5.862, 9.692], [10.047, 7.079, 6.754], [9.897, 4.399, 5.276], [0.988, 10.961, 3.682], [7.174, 4.027, 6.084], [7.4, 7.691, 7.946]]}}, "run_times": ["melt and quench on the learned potential PET-MAD-S 1.6 (with VASP's single points, to correct its pressure), 6 runs (97 to 102 atoms): 2,989 to 5,128 s each on 4 vCPUs (AMD EPYC, Intel Xeon).", "r²SCAN+rVV10 relaxation in VASP, 6 runs (97 to 102 atoms): 292 to 786 s each on 16 vCPUs (AMD EPYC).", "r²SCAN response to a field in VASP, 4 runs (97 to 102 atoms): 844 to 1,170 s each on 16 vCPUs (AMD EPYC).", "r²SCAN response to a field in VASP (again, by damped steps, as the Born charges had missed their sum rule), 3 runs (102 atoms): 1,080 to 2,063 s each on 16 vCPUs (AMD EPYC, Intel Xeon).", "r²SCAN+rVV10 force constants in VASP, 4 runs (97 to 102 atoms): 465 to 672 s each on 16 vCPUs (AMD EPYC, Intel Xeon).", "r²SCAN+rVV10 elastic constants in VASP, 6 runs (97 to 102 atoms): 614 to 998 s each on 16 vCPUs (AMD EPYC, Intel Xeon).", "HSE06 levels in VASP, 4 runs (97 to 102 atoms): 101 to 174 s each on 16 vCPUs (AMD EPYC).", "r²SCAN optical spectrum in VASP, 4 runs (97 to 102 atoms): 377 to 628 s each on 16 vCPUs (AMD EPYC, Intel Xeon)."]}